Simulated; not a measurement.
{"formula": "Ti3NbRh2", "space_group": "P4/mmm", "property": "plasma frequency and Fermi velocity", "method": {"name": "r²SCAN", "program": "The DFT code and BoltzTraP2 26.3.1", "known_error": "In our tests on 28 metals, its plasma frequencies missed the measured ones by 13% in the median and were mostly too high, most of all in the magnets Fe and FeSn, at 1.7 and 2.6 times the measured."}, "notes": ["BoltzTraP2 interpolated the bands from 1320 irreducible k-points. The sums over the Fermi surface are at 300 K, without spin–orbit coupling. The plasma frequency is Drude's, unscreened. All electrons are taken to have one mean free path λ, which isn't calculated. Correlations that make electrons heavier are left out."], "values": {"plasma_frequency_eV": 4.04, "rms_fermi_velocity_1e5_m_per_s": 3.72, "resistivity_times_mean_free_path_1e-16_ohm_m2": 12.1, "lowest_plasma_frequency_eV": 2.41, "highest_plasma_frequency_eV": 4.64, "resistivity_times_mean_free_path_along_best_axis_1e-16_ohm_m2": 9.31, "resistivity_times_mean_free_path_along_worst_axis_1e-16_ohm_m2": 30.7}, "structure": {"cell": {"a": 3.129, "c": 9.529}, "sites": [["Ti", "1a", 0, 0, 0], ["Ti", "2g", 0, 0, 0.324], ["Nb", "1d", 0.5, 0.5, 0.5], ["Rh", "2h", 0.5, 0.5, 0.1556]], "relaxed_in": "r²SCAN", "starting_structure": "a calculated one from the Alexandria database"}, "ground_state": {"method": "r²SCAN", "program": "dft", "energy_above_hull_meV_per_atom": 41, "magnetic_order": "none"}, "notes_on_the_results": {"notes": ["The plasma frequency is 4.64 eV in the ab plane and 2.41 along c, with a root mean square of 4.04. On their own k-mesh, these sums have 0.70 states per eV and atom at the Fermi level.", "The resistivity times λ is 9.31 × 10⁻¹⁶ Ω m² in the ab plane and 30.7 along c, with a harmonic mean of 12.1."]}, "run_times": {"this_property": ["r²SCAN single point with band energies, 5 runs (6 atoms, 486 k-points): from 11 s (bands at 90 k-points) to 27 s (bands at 320 k-points) on 4 vCPUs (AMD EPYC), summing to 98 s.", "r²SCAN single point with band energies, 2 runs (6 atoms, 486 k-points): 9 s (bands at 528 k-points) and 14 s (bands at 1,320 k-points) on 16 vCPUs (AMD EPYC).", "BoltzTraP2, band interpolation and Boltzmann transport, 4 runs (6 atoms): from 4 s (7 bands, 90 irreducible k-points) to 12 s (7 bands, 1,320 irreducible k-points) on 4 vCPUs (Intel Xeon), summing to 25 s.", "Together these used 14 vCPU-minutes."]}}